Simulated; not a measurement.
{"formula": "TcOCl2", "space_group": "C2/m", "property": "magnetic ground state among collinear orders", "method": {"name": "r²SCAN+rVV10", "program": "dft", "known_error": "On oxides and halides that come out as metals without a U in our tests, it told rightly whether a magnet has a net moment or is an antiferromagnet in 25 of 44, and gave moments to 32 of 38 that have no magnetic order. Its competing phases and elements may have used any of our builds. Put on one zero, their energies agreed within 0.13 meV per atom in nine of ten, but about one magnetic run in fifty ended in another state."}, "notes": ["The moments are spins alone, and a site's is that within a sphere whose radius is about 0.4 of its atom's shortest bond. That holds only a third to three quarters of a 4d or 5d ion's spin.", "A label such as Cl2 counts that element's sites, in the structure's order.", "Without a U, r²SCAN+rVV10 can turn an insulating oxide or halide with moments into a metal.", "r²SCAN+rVV10 can give a metal moments that are too large, or that the real one lacks, and can choose the wrong order."], "caution": "Some of these results are doubtful; see the notes after them.", "structure": {"cell": {"a": 12.46, "b": 3.688, "c": 6.714, "beta": 105.84}, "sites": [["Tc", "4i", 0.0004, 0, 0.2659], ["O", "4i", 0.4995, 0, 0.7342], ["Cl", "4i", 0.1372, 0, 0.0685], ["Cl", "4i", 0.1511, 0, 0.5777]], "relaxed_in": "r²SCAN+rVV10", "starting_structure": "a calculated one from the Open Quantum Materials Database"}, "values": {"magnetic_order": "antiferromagnetic", "kind_of_order_is_decided_in_this_method": true, "net_moment_μB_per_formula_unit": 0.0, "site_moments_μB": {"Tc": [0.55, -0.55], "Cl2": [0.04, -0.04]}, "list_of_orders": [{"order": "the ground state's order (spins opposed in none of the Tc–Tc pairs at 3.16 Å, none at 3.56 Å, all at 3.69 Å and half at 6.43 Å)", "energy_meV_per_magnetic_atom": -16.7}, {"order": "spins opposed in none of the Tc–Tc pairs at 3.16 Å, none at 3.56 Å, none at 3.69 Å and all at 6.43 Å", "energy_meV_per_magnetic_atom": -0.6}, {"order": "parallel spins", "energy_meV_per_magnetic_atom": 0}, {"order": "spins opposed in none of the Tc–Tc pairs at 3.16 Å, all at 3.56 Å, none at 3.69 Å and all at 6.43 Å", "energy_meV_per_magnetic_atom": 5.6}]}, "ground_state": {"method": "r²SCAN+rVV10", "program": "dft", "energy_above_hull_meV_per_atom": 68}, "notes_on_the_results": {"notes": ["By their coarse meshes of k-points, the list's energies can be several meV off.", "Spins are parallel out to 3.57 Å, and opposed in all of the Tc–Tc pairs at 3.69 Å and in all at 4.85 Å. The spins form alternating (110) layers, 3.5 Å apart. The pairs that O bridges at over 140° are Tc–O–Tc at 3.69 Å (180°), all opposed.", "This is the lowest state found from 13 collinear starts. The list's distances and energies, per Tc, are from rougher runs with fewer k-points, on the structure relaxed from parallel spins. With the two compared states relaxed and with the full k-points, this state lies 16.4 meV per Tc below parallel spins. The list leaves out further states, from +7.2 up."]}}